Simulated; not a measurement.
{"formula": "C11H10N2O3S", "space_group": "P-1", "property": "relaxed structure and formation energy", "method": {"name": "r²SCAN+rVV10", "program": "dft", "known_error": "On molecular and organic crystals with hydrogen in our tests, none with a Hubbard U, it put 14 formation energies 0.1 eV per atom below their measured enthalpies, and made volumes 5% too small, on average. Its competing phases and elements may have used any of our builds. Put on one zero, their energies agreed within 0.13 meV per atom in nine of ten, but about one magnetic run in fifty ended in another state."}, "notes": ["The hull is built from a list of measured and predicted phases of these elements, in the same method. Most of those were relaxed by a learned potential and then loosely by DFT, which in a few left the potential's cell as it was.", "The formation energy leaves out zero-point energy, which matters with so much hydrogen, and in our tests those of compounds rich in N–H bonds lay 0.06 to 0.19 eV per atom below their measured enthalpies.", "The cohesive energy is relative to free atoms, and not to free molecules.", "An organic compound can lie far above the hull and still keep, since its bonds change only over high barriers.", "The groups are judged by their atoms' distances, and leave out bonds to metals.", "A label such as C1 counts that element's sites, in the structure's order.", "The formation energy is relative to graphite, H₂ molecules, O₂ molecules, N₂ molecules and orthorhombic S₈.", "Our list of phases has no other structure of this formula, so none was compared."], "caution": "Some of these results are doubtful; see the notes after them.", "structure": {"cell": {"a": 8.215, "b": 8.281, "c": 8.752, "alpha": 65.85, "beta": 69.22, "gamma": 86.92}, "sites": [["C", "2i", 0.0271, 0.2598, 0.4962], ["C", "2i", 0.0306, 0.7282, 0.9185], ["C", "2i", 0.041, 0.2427, 0.2243], ["C", "2i", 0.0484, 0.7114, 0.6297], ["C", "2i", 0.1964, 0.1723, 0.211], ["C", "2i", 0.1965, 0.6582, 0.9], ["C", "2i", 0.2105, 0.631, 0.6177], ["C", "2i", 0.2528, 0.1481, 0.6237], ["C", "2i", 0.2701, 0.1321, 0.3465], ["C", "2i", 0.28, 0.6033, 0.7636], ["C", "2i", 0.3081, 0.8521, 0.0466], ["H", "2i", 0.0323, 0.7033, 0.392], ["H", "2i", 0.1653, 0.1816, 0.7301], ["H", "2i", 0.1833, 0.908, 0.0605], ["H", "2i", 0.266, 0.1409, 0.0979], ["H", "2i", 0.2756, 0.0085, 0.6739], ["H", "2i", 0.3808, 0.2245, 0.5629], ["H", "2i", 0.3468, 0.8384, 0.1581], ["H", "2i", 0.4092, 0.9333, 0.918], ["H", "2i", 0.4841, 0.4896, 0.6463], ["H", "2i", 0.4841, 0.5049, 0.8396], ["O", "2i", 0.0536, 0.2338, 0.9548], ["O", "2i", 0.295, 0.5875, 0.4954], ["O", "2i", 0.4014, 0.0557, 0.3517], ["N", "2i", 0.1772, 0.1855, 0.4864], ["N", "2i", 0.4258, 0.5247, 0.7498], ["S", "2i", 0.2828, 0.628, 0.0659]], "relaxed_in": "r²SCAN+rVV10", "before_relaxation": {"source": "a measured one from the Crystallography Open Database", "space_group": "P-1", "cell": {"a": 8.377, "b": 8.5, "c": 8.812, "alpha": 65.72, "beta": 68.85, "gamma": 85.61}, "sites": [["C", "2i", 0.0234, 0.2589, 0.4916], ["C", "2i", 0.0296, 0.7269, 0.9217], ["C", "2i", 0.0404, 0.2406, 0.2216], ["C", "2i", 0.0494, 0.7121, 0.6319], ["C", "2i", 0.1911, 0.1673, 0.2126], ["C", "2i", 0.1938, 0.6569, 0.9037], ["C", "2i", 0.2109, 0.6324, 0.6209], ["C", "2i", 0.2441, 0.1482, 0.6241], ["C", "2i", 0.2625, 0.1258, 0.3489], ["C", "2i", 0.2798, 0.6066, 0.7656], ["C", "2i", 0.3109, 0.8402, 0.0465], ["H", "2i", 0.029, 0.708, 0.411], ["H", "2i", 0.172, 0.174, 0.715], ["H", "2i", 0.203, 0.894, 0.06], ["H", "2i", 0.25, 0.136, 0.114], ["H", "2i", 0.275, 0.032, 0.665], ["H", "2i", 0.352, 0.204, 0.574], ["H", "2i", 0.353, 0.827, 0.139], ["H", "2i", 0.404, 0.912, 0.928], ["H", "2i", 0.481, 0.503, 0.657], ["H", "2i", 0.486, 0.518, 0.822], ["O", "2i", 0.0541, 0.2365, 0.9515], ["O", "2i", 0.2941, 0.5869, 0.5011], ["O", "2i", 0.3902, 0.0466, 0.3561], ["N", "2i", 0.172, 0.1829, 0.4852], ["N", "2i", 0.4278, 0.5331, 0.748], ["S", "2i", 0.2766, 0.6215, 0.0718]]}}, "values": {"formation_energy_eV_per_atom": -0.234, "energy_above_hull_meV_per_atom": 218, "cohesive_energy_eV_per_atom": 5.03, "band_gap_eV": 1.34, "gap_is_direct": false, "least_direct_gap_eV": 1.38, "density_g_per_cm3": 1.65, "volume_Å3_per_atom": 9.35, "magnetic_order": "none", "covalent_groups_of_non_metals_per_formula_unit": {"C11H10N2O3S": 1}, "dimensions_of_bonding": 0, "is_polar": false, "nearest_neighbours_Å": {"H–N": 1.01, "C–H": 1.08, "C–O": 1.23, "C–N": 1.32, "C–C": 1.36, "C–S": 1.76}, "neighbours": {"C1": "1 H at 1.09 Å, 1 N at 1.34 Å and 1 C at 1.38 Å (N–C–C 122°)", "C2 and C7": "1 O at 1.23 Å and 2 C at 1.43 to 1.51 Å", "C3 and C4": "3 C at 1.36 to 1.49 Å", "C5": "1 H at 1.08 Å and 2 C at 1.36 and 1.43 Å (C–C–C 122°)", "C6": "2 C at 1.39 and 1.43 Å (121° apart) and 1 S at 1.76 Å", "C8": "3 H (1 at 1.08 and 2 at 1.09 Å) and 1 N at 1.46 Å", "C9": "1 O at 1.23 Å, 1 N at 1.42 Å and 1 C at 1.43 Å", "C10": "1 N at 1.32 Å and 2 C at 1.39 and 1.51 Å", "C11": "3 H at 1.09 Å and 1 S at 1.81 Å", "H1, H2, H3, H4, H5, H6, H7 and H8": "1 C at 1.08 to 1.09 Å", "H9": "1 N at 1.01 Å, facing 1 O at 2.04 Å (N–H···O 146°)", "H10": "1 N at 1.01 Å, facing 1 S at 2.39 Å (N–H···S 144°)", "O1, O2 and O3": "1 C at 1.23 Å", "N1": "3 C (1 at 1.34, 1 at 1.42 and 1 at 1.46 Å)", "N2": "2 H at 1.01 Å (119° apart) and 1 C at 1.32 Å", "S": "2 C at 1.76 and 1.81 Å (103° apart)"}, "lowest_mixture_of_other_formulas": [{"formula": "(NH4)2CO3·H2O", "space_group": "Pnma", "share_of_atoms": 0.42, "formation_energy_eV_per_atom": -0.855, "structure_is_from": "OQMD"}, {"formula": "C", "share_of_atoms": 0.383}, {"formula": "(NH4)2S5", "space_group": "P2_1/c", "share_of_atoms": 0.093, "formation_energy_eV_per_atom": -0.3, "structure_is_from": "the Materials Project"}, {"formula": "(NH4)2S", "space_group": "Fm-3m", "share_of_atoms": 0.068, "formation_energy_eV_per_atom": -0.377, "structure_is_from": "OQMD"}, {"formula": "H2O", "space_group": "R-3", "share_of_atoms": 0.037, "formation_energy_eV_per_atom": -1.067, "structure_is_from": "the Materials Project"}], "energy_above_that_mixture_meV_per_atom": 218}, "measured": ["Measured at 163 K: a = 8.377 Å, b = 8.500 Å, c = 8.812 Å, α = 65.72°, β = 68.85° and γ = 85.61° (Rizvi et al., Acta Crystallographica C, 1993; COD 2002094). The relaxed volume is 5.0% smaller. In the measured cell, the relaxed fractional coordinates put every atom but H within 0.12 Å of its measured place, and every H within 0.28 Å. A measured place of H is often rough, above all where it was found with X-rays, which hardly see H and put it too near the atom that it is bonded to."], "notes_on_the_results": {"notes": ["DFT reaches this structure both by itself and after a learned potential has taken the relaxation's first steps. No distortion of lower symmetry was looked for, except any that an order of spins or orbitals brings, so the crystal may be unstable against one.", "The strongest bonds, judged by their lengths, form separate C₁₁H₁₀O₃N₂S groups, and the shortest contact between those is H–O at 2.04 Å. Between atoms other than H it is O–N at 2.94 Å.", "No moments survive from a start with parallel spins.", "The band gap is indirect, from the zone-boundary point k = (0.5, −0.5, 0) to the zone-boundary point k = (0, 0, 0.5). The least direct gap lies at the zone-boundary point k = (0, 0, 0.5). Here k is in the reciprocal axes of the conventional cell.", "In our tests on crystals of molecules, so narrow a gap in r²SCAN+rVV10 was typically 25 to 40% narrower than HSE06's, which may itself be too narrow."]}, "run_times": {"relaxation_and_ground_state": ["The learned potential PET-MAD, first guess at the structure, which DFT may not use (54 atoms): 30 s on 4 vCPUs (AMD EPYC).", "r²SCAN+rVV10 single point, 2 runs (54 atoms, 3×3×3 k-mesh, spin-polarised): 21 to 22 s each on 16 vCPUs (Intel Xeon).", "r²SCAN+rVV10 relaxation, 5 runs (54 atoms): from 6 s (3×3×3 k-mesh, 2 steps) to 83 s (3×3×3 k-mesh, 17 steps) on 16 vCPUs, summing to 2.5 min.", "r²SCAN+rVV10 single point with band energies, 3 runs (54 atoms, 3×3×3 k-mesh): from 5 s (bands at 30 k-points) to 44 s (bands at 97 k-points) on 16 vCPUs, summing to 65 s.", "Together these used 70 vCPU-minutes."]}}